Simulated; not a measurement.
{"formula": "Ag2AuV3S6", "space_group": "P-62m", "property": "plasma frequency and Fermi velocity", "method": {"name": "r²SCAN", "program": "The DFT code and BoltzTraP2 26.3.1", "known_error": "In our tests on 28 metals, its plasma frequencies missed the measured ones by 13% in the median and were mostly too high, most of all in the magnets Fe and FeSn, at 1.7 and 2.6 times the measured."}, "notes": ["BoltzTraP2 interpolated the bands from 616 irreducible k-points. The sums over the Fermi surface are at 300 K, without spin–orbit coupling, averaged over magnetic domains. The plasma frequency is Drude's, unscreened. All electrons are taken to have one mean free path λ, which isn't calculated. Correlations that make electrons heavier are left out.", "These are the figures of the magnetic order that is given, and can change much with that order."], "caution": "Some of these results are doubtful; see the notes after them.", "values": {"plasma_frequency_eV": 0.44, "rms_fermi_velocity_1e5_m_per_s": 1.61, "resistivity_times_mean_free_path_1e-16_ohm_m2": 472, "lowest_plasma_frequency_eV": 0.32, "highest_plasma_frequency_eV": 0.61, "resistivity_times_mean_free_path_along_best_axis_1e-16_ohm_m2": 267, "resistivity_times_mean_free_path_along_worst_axis_1e-16_ohm_m2": 768}, "structure": {"cell": {"a": 5.611, "c": 7.613}, "sites": [["Ag", "2c", "1/3", "2/3", 0], ["Au", "1a", 0, 0, 0], ["V", "3g", 0.3328, 0, 0.5], ["S", "2e", 0, 0, 0.3101], ["S", "4h", "1/3", "2/3", 0.3131]], "relaxed_in": "r²SCAN", "starting_structure": "a calculated one, made by putting other elements into a structure from the Materials Project or the Crystallography Open Database and relaxing it with the learned potential PET-OMat"}, "ground_state": {"method": "r²SCAN", "program": "dft", "energy_above_hull_meV_per_atom": 1, "magnetic_order": "antiferromagnetic"}, "notes_on_the_results": {"notes": ["The plasma frequency is 0.32 eV in the ab plane and 0.61 along c, with a root mean square of 0.44. On their own k-mesh, these sums have 0.050 states per eV and atom at the Fermi level.", "The resistivity times λ is 768 × 10⁻¹⁶ Ω m² in the ab plane and 267 along c, with a harmonic mean of 472.", "A plasma frequency under 0.2 eV may be mostly the k-mesh's noise.", "In this method it has few carriers, whose number rests on a slight overlap of the bands, so these figures are only rough.", "The remaining notes are on the crystal's structure and ground state.", "DFT often gives a metal weak moments that the real one lacks, so this one's may not be real.", "In its magnetic order, a distortion strains the crystal by up to 0.4% and shifts atoms by up to 0.02 Å, which is averaged out in the structure that is given.", "The ground state's bands, in r²SCAN, touch or overlap only slightly, and that functional can close a real gap."]}, "run_times": {"this_property": ["r²SCAN single point with band energies, 8 runs (24 atoms, 350 k-points, spin-polarised): from 97 s (bands at 45 k-points) to 5.2 min (bands at 320 k-points) on 16 vCPUs (AMD EPYC), summing to 31 min.", "BoltzTraP2, band interpolation and Boltzmann transport, 4 runs (24 atoms, 14 bands): from 3 s (45 irreducible k-points) to 5 s (616 irreducible k-points) on 4 vCPUs (AMD EPYC), summing to 15 s.", "Together these used 8.2 vCPU-hours."]}}